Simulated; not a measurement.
{"formula": "CaHAt", "space_group": "P4/nmm", "property": "refractive index and optical absorption", "method": {"name": "r²SCAN+rVV10 by independent particles, moved to HSE06's gap, without excitons, local fields, phonons or spin–orbit coupling", "program": "dft", "known_error": "In our tests on 54 crystals with direct gaps over 1.2 eV, it missed the refractive index measured below the gap by 3% on average, while Abbe numbers were about a quarter too high, and absorption near the edge was often only half the measured."}, "notes": ["Local fields would lower the index and the absorption most for light polarised perpendicular to its layers. In our tests on four layered semiconductors, that index less the one within the layers was 0.2 to 0.6 too high, so a large birefringence may be half the real one, and a small one many times too small or of the wrong sign. If p, d or f levels of At form a band edge, spin–orbit coupling mixes them, which can shrink the spread between polarisations.", "The onsets rest on HSE06's gap, which is too narrow in such halides, and leave out excitons, which lower a real edge and so take back part of that error. In our tests on five, that gap lay from 1.5 eV under the measured edge of absorption to 0.3 above it.", "The remaining notes are on the crystal's structure and ground state.", "Nearly all the compounds of At from which the hull is built are copies of like elements' compounds, so a missing competing phase is likelier than usual.", "Spin–orbit coupling, left out unless a result names it, is strong in At. In our r²SCAN tests it raised four astatides' formation energies by 0.2 eV per At atom, lowered KAtF₄'s by as much, and narrowed the astatides' gaps by up to 0.9 eV.", "The gap in r²SCAN+rVV10 is typically 20 to 30% too narrow, by our tests.", "With spin–orbit coupling a gap in r²SCAN+rVV10 is usually too narrow, so it needn't be nearer the real one than the gap without."], "caution": "Some of these results are doubtful; see the notes after them.", "structure": {"origin_choice": 2, "cell": {"a": 4.073, "c": 9.009}, "sites": [["Ca", "2c", 0.25, 0.25, 0.1299], ["H", "2a", 0.75, 0.25, 0], ["At", "2c", 0.25, 0.25, 0.6829]], "relaxed_in": "r²SCAN+rVV10", "starting_structure": "a guess, made by putting other elements into another crystal's structure, with its cell estimated from like compounds, by learned potentials and a fit to DFT's volumes"}, "values": {"refractive_index_at_long_wavelengths": 2.21, "electronic_permittivity": 4.86, "refractive_index_at_589_nm": 2.31, "birefringence_at_long_wavelengths": 0.016, "birefringence_at_589_nm": 0.005, "abbe_number": 16, "onset_of_direct_absorption_at_1_per_μm_eV": 4.05, "onset_above_band_gap_eV": 0.45, "onset_of_direct_absorption_at_10_per_μm_eV": 4.35, "direct_absorption_at_589_nm_per_μm": 0, "efficiency_of_an_ideal_solar_cell_0.5_μm_thick_by_direct_absorption_percent": 0.0}, "ground_state": {"method": "r²SCAN+rVV10", "program": "dft", "energy_above_hull_meV_per_atom": 0, "magnetic_order": "none"}, "notes_on_the_results": {"notes": ["Every transition is moved up by 0.31 eV, which makes the least direct gap 4.01 eV, as in HSE06. The band gap in HSE06 is 3.60 eV, and without phonons nothing is absorbed between the two.", "The transition across r²SCAN+rVV10's least direct gap, at Z, is allowed: its Kane energy 2|p|²/m is 6.37 eV, as a mean over polarisations (0.00 across c and 19 along c). That is summed over the 2 transitions within about 0.03 eV of the lowest.", "Some polarisation reaches 1 per μm at 4.02 eV, and at 4.27 eV all of them do, a spread of 0.25 eV. By axis, it is first reached at 4.27 eV across c and 4.02 eV along c.", "Up to 11 eV, the mean ε₂, smoothed by 0.1 eV, has peaks of 9.5 at 5.1 eV, 9.4 at 5.8 eV and 4.4 at 9.8 eV.", "Spin–orbit coupling, which is left out, narrows the least direct gap by 0.79 eV, and may move the onsets by as much. A solar cell's efficiency could be far from this one."]}, "run_times": {"this_property": ["HSE06 single point with band energies (6 atoms, 36 k-points, bands at 5 k-points): 14 s on 16 vCPUs (Intel Xeon).", "r²SCAN+rVV10 single point with independent-particle optics, 2 runs (6 atoms, 100 k-points): 19 s (1 k-point for the optics, 25 empty bands) and 1.9 min (38 empty bands, k·p interpolation between the k-points) on 4 vCPUs (Intel Xeon).", "Together these used 12 vCPU-minutes."]}}